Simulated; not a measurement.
{"formula": "SrIr3Zn2", "space_group": "P6/mmm", "property": "optical response and colour of a metal", "method": {"name": "r²SCAN", "program": "dft", "known_error": "In our tests on 21 metals, its reflectance near 633 nm missed the measured one by 4 percentage points in the median, but by 19 to 28 in copper, TiN and AuAl₂, and in an earlier test by 38 in VN."}, "notes": ["The spectrum is that of independent particles, without local fields or spin–orbit coupling. The free electrons' damping isn't calculated, but taken as 0.1 eV. The transitions between bands are smeared by 0.1 eV, and their lifetimes, which would smooth peaks and dips, are left out.", "A reflectance is a flat surface's at normal incidence, and the colour is that of its mirror reflection in daylight. They and ε are means over polarisations. The film is free-standing and has that mean ε, and the sunlight is AM1.5G. The sphere is far smaller than the wavelength, and a value for a range is a mean over photon energy.", "These are the figures of the magnetic order that is given, and can change much with that order. The plasma energy and colour can be far off if the moments are false.", "The lowest plasmon is taken as the first energy at which ε₁ rises through zero with an ε₂ under 2, or under 5 if that zero is sharp. The strongest peak of energy loss can lie far higher. Over 8 eV ε₁ often grazes zero, so the plasmon can be many eV wide, and another zero could have counted. Its energy hasn't been tested against measurement."], "caution": "The crystal's structure or ground state is in some doubt; see the notes after the results.", "structure": {"cell": {"a": 5.449, "c": 4.073}, "sites": [["Sr", "1a", 0, 0, 0], ["Ir", "3g", 0.5, 0, 0.5], ["Zn", "2c", "1/3", "2/3", 0]], "relaxed_in": "r²SCAN", "starting_structure": "a calculated one from the Alexandria database"}, "values": {"unscreened_plasma_energy_of_free_electrons_eV": 3.91, "least_unscreened_plasma_energy_over_polarisations_eV": 3.79, "polarisation_of_plasmon_and_onset": "none, as they are those of the mean ε", "lowest_plasmon_eV": 13.77, "interband_onset_eV": null, "reflectance_percent": {"450 nm": 64, "550 nm": 71, "633 nm": 69, "650 nm": 68}, "permittivity_at_633_nm": {"ε1": -9.4, "ε2": 27}, "interband_ε2": {"0.5 eV": 37, "0.75 eV": 45, "1 eV": 59, "1.25 eV": 58, "1.5 eV": 34, "2 eV": 26, "3 eV": 7.3, "5 eV": 4.5}, "plasmonic_quality_−ε1/ε2_at_633_nm": 0.34, "colour_CIELAB": {"L*": 87, "a*": -3, "b*": 4, "C*": 5}, "sunlight_absorbed_by_an_opaque_piece_percent": 33, "daylight_through_a_10_nm_film_percent": 19, "width_of_hyperbolic_range_eV": 0.0, "absorption_of_a_small_sphere_in_water_um2_per_um3": {"400 to 700 nm": 19, "700 to 1350 nm": 3.0}, "mean_interband_ε2_from_800_to_2500_nm": 49}, "ground_state": {"method": "r²SCAN", "program": "dft", "energy_above_hull_meV_per_atom": 31, "magnetic_order": "ferromagnetic"}, "notes_on_the_results": {"notes": ["The free electrons' plasma energy is 3.91 eV (3.8 across c and 4.1 along c). The mean ε₁ first rises through zero at 0.57 eV, but with an ε₂ of 46 that is too damped to count as a plasmon. The lowest zero that is sharp, or has little loss, is the plasmon at 13.77 eV.", "Up to 8 eV, the mean ε₂ of the transitions between bands has local peaks of 63 at 1.1 eV and 6.0 at 5.8 eV. It is already over 1 at 0.3 eV, the lowest energy that is looked at, so no onset is given. A clear window, in which it stays under 1 just above the plasmon, is looked for only where the plasmon lies under 5 eV.", "At 633 nm, by axis, ε is −14 + 18i across c and 0.27 + 45i along c. Depending on the polarisation, it reflects 70% across c and 66% along c, a contrast of 4 points.", "Between 0.5 and 5 eV, a small sphere of it in water absorbs with its most prominent peak at 4.92 eV, where its cross-section for each volume is 71 μm² per μm³ and ε is −2.1 + 5.9i for the polarisation that absorbs most. The sphere's plasmon needs ε₁ near −3.5 and a small ε₂.", "From 3.76 eV to 8 eV, the highest that is looked at, ε₁ is negative for one polarisation and positive for another, and that is the widest of several such stretches. But to count as hyperbolic it has to be larger in size than ε₂ in both, and no such range is 0.05 eV wide. Within that stretch it comes nearest at 5.72 eV, where ε is 2.4 + 6.4i across c and −1.9 + 5.1i along c.", "The remaining notes are on the crystal's structure and ground state.", "DFT often gives a metal weak moments that the real one lacks, so this one's may not be real.", "The moments vanish in a run with spin–orbit coupling, so the magnetic order that is given may exist only without it."]}, "run_times": {"this_property": ["r²SCAN single point with independent-particle optics (6 atoms, 972 k-points, 97 bands, k·p interpolation between the k-points, spin-polarised): 2.6 min on 4 vCPUs (AMD EPYC)."]}}